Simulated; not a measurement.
{"formula": "BaCo2(P2O7)2", "space_group": "P-1", "property": "electronic permittivity and Born charges", "method": {"name": "HSE06 perturbation theory, with the ions held, on the structure from r²SCAN+U (U = 2.3 eV on Co), in its magnetic order", "program": "dft", "known_error": "In our tests of HSE06 on 15 magnetic insulators, beside four in which it gave no value or didn't finish, the electronic permittivity was typically 6% from the measured one, and no crystal's mean error was much over 10%, except in two compounds of Eu, whose values were 20 and 51% too high."}, "notes": ["The indices and the reflectance, at normal incidence, hold well below the gap and above the vibrations, and the polarisability is by Clausius and Mossotti's relation. A single permittivity is a mean over directions, and the single index and the reflectance follow from the mean electronic permittivity. The principal indices are listed lowest first, and the birefringence is their spread.", "Tensors have x along a and y in the plane of a and b, and a Born tensor is that of the atom at its site's listed position, with a row for each direction of the field. An element's sites are numbered in the structure's order.", "The structure's stability wasn't tested in HSE06.", "The remaining notes are on the crystal's structure and ground state.", "In our tests on oxides, the gap in r²SCAN with a U missed measured ones by 0.5 eV on average, and was about as often too wide as too narrow.", "r²SCAN+U can choose the wrong magnetic order, or give one to a crystal that really has none."], "structure": {"cell": {"a": 6.124, "b": 6.25, "c": 7.849, "alpha": 96.1, "beta": 102.14, "gamma": 105.28}, "sites": [["Ba", "1a", 0, 0, 0], ["Co", "2i", 0.379, 0.6907, 0.2278], ["P", "2i", 0.1824, 0.4655, 0.8083], ["P", "2i", 0.4841, 0.2468, 0.3349], ["O", "2i", 0.0659, 0.6843, 0.2652], ["O", "2i", 0.2141, 0.6436, 0.9671], ["O", "2i", 0.2565, 0.5991, 0.6564], ["O", "2i", 0.3113, 0.3624, 0.2421], ["O", "2i", 0.3369, 0.3107, 0.8478], ["O", "2i", 0.4361, 0.0222, 0.2176], ["O", "2i", 0.475, 0.232, 0.5234]], "relaxed_in": "r²SCAN+U (U = 2.3 eV on Co)", "starting_structure": "a guess, made by putting other elements into another crystal's structure, and relaxing or resizing it with learned potentials"}, "values": {"electronic_permittivity": 3.18, "refractive_index": 1.78, "principal_refractive_indices": [1.74, 1.799, 1.815], "birefringence": 0.075, "reflectance_below_the_gap": 0.079, "electronic_polarisability_Å3_per_formula_unit": 28.1, "electronic_permittivity_tensor": [[3.21, -0.09, 0.04], [-0.09, 3.07, 0.01], [0.04, 0.01, 3.27]], "born_charges_e": [{"site": "Ba", "mean": 2.83, "tensor": [[2.83, 0.1, 0.39], [0.05, 3.1, 0.04], [0.48, -0.01, 2.58]]}, {"site": "Co", "mean": 3.97, "tensor": [[4.03, -0.45, -0.28], [-0.16, 3.62, -0.03], [0.41, -0.01, 4.27]]}, {"site": "P1", "mean": 3.93, "tensor": [[4.82, 0.33, 0.23], [0.21, 3.28, -0.2], [-0.61, 0.88, 3.69]]}, {"site": "P2", "mean": 4.08, "tensor": [[3.03, 0, 0.25], [-0.43, 4.42, 0.46], [-0.8, -0.82, 4.8]]}, {"site": "O1", "mean": -1.94, "tensor": [[-3.27, -0.8, -0.46], [-0.46, -1.33, -0.07], [-0.47, -0.2, -1.22]]}, {"site": "O2", "mean": -1.87, "tensor": [[-1.51, 0.26, 0.02], [0.22, -1.37, -0.31], [0.15, -0.84, -2.73]]}, {"site": "O3", "mean": -1.76, "tensor": [[-1.86, -0.84, 0.35], [-0.82, -1.85, 0.52], [0.7, 0.73, -1.56]]}, {"site": "O4", "mean": -1.87, "tensor": [[-1.51, 0.52, -0.43], [0.62, -2.55, 0.22], [-0.45, 0.32, -1.56]]}, {"site": "O5", "mean": -1.93, "tensor": [[-3.16, 0.61, 0.18], [0.35, -1.42, 0.17], [0.64, 0, -1.2]]}, {"site": "O6", "mean": -1.98, "tensor": [[-1.11, 0.29, -0.07], [0.38, -3.21, -0.77], [0.02, -0.38, -1.6]]}, {"site": "O7", "mean": -2.07, "tensor": [[-0.88, 0.04, 0.03], [0.06, -1.14, -0.01], [0.18, 0.33, -4.18]]}]}, "ground_state": {"method": "r²SCAN+U", "program": "dft", "energy_above_hull_meV_per_atom": 13, "magnetic_order": "antiferromagnetic", "kind_of_order_is_decided_in_this_method": false}, "run_times": {"this_property": ["HSE06 single point (42 atoms, 8 k-points, spin-polarised): 18 min on 16 vCPUs (AMD EPYC).", "HSE06 DFPT permittivity and Born charges with their ground state (42 atoms, 8 k-points, further k-points of its own for the field's response, spin-polarised): 13 min on 32 vCPUs (AMD EPYC).", "Together these used 12 vCPU-hours."]}}